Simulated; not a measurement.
{"formula": "MoCl4", "space_group": "P-31m", "property": "Bader charges", "method": {"name": "r²SCAN+U+rVV10 (U = 2.7 eV on Mo), with Bader's analysis of the density", "program": "our DFT code", "known_error": "In our tests on over 100 crystals, our DFT code's and VASP's mean charges of an element differed by 0.01 e in the median, and by about 0.3 e at most, in perchlorates, where our DFT code's match a calculation with all the electrons."}, "notes": ["Sites are numbered by element in the order of the structure's list, and are given only where an element's atoms differ by 0.05 e or more.", "A Bader charge is not an oxidation state: in a salt it's usually smaller, and in an alloy it also counts how the atoms share the space.", "Our own script averages the atoms' charges, and gives any maximum of the density on a bond between two like atoms of a non-metal or metalloid to those atoms.", "The remaining notes are on the crystal's structure and ground state.", "r²SCAN+U+rVV10 can choose the wrong magnetic order, or give one to a crystal that really has none."], "caution": "The crystal's structure or ground state is in some doubt; see the notes after the results.", "structure": {"cell": {"a": 12.193, "c": 5.861}, "sites": [["Mo", "6i", 0.1751, 0.8249, 0], ["Cl", "6k", 0.1709, 0, 0.2176], ["Cl", "6k", 0.3342, 0, 0.7641], ["Cl", "12l", 0.1672, 0.4888, 0.2469]], "relaxed_in": "r²SCAN+U+rVV10 (U = 2.7 eV on Mo)", "starting_structure": "a calculated one from the Materials Project"}, "values": {"mean_charges_e": {"Mo": 1.96, "Cl": -0.49}, "charges_of_unlike_sites_e": {"Cl1": -0.56, "Cl2": -0.53, "Cl3": -0.44}, "mean_basin_volumes_Å3": {"Mo": 12.6, "Cl": 28.2}}, "ground_state": {"method": "r²SCAN+U+rVV10", "program": "our DFT code", "energy_above_hull_meV_per_atom": 5, "magnetic_order": "antiferromagnetic"}, "notes_on_the_results": {"notes": ["The remaining notes are on the crystal's structure and ground state.", "A U works against bonds between atoms of Mo or W, and favours moments in their place. In this crystal, atoms of Mo or W have moments, and their polyhedra share edges or faces. Not all such neighbours really bond. But if these do, their moments, their couplings and the gap may be false, and a form with shorter bonds may be more stable.", "The gap in r²SCAN+U+rVV10 may be too narrow, but a U on Mo or W can also open a gap in a crystal that is really a metal."]}, "run_times": {"this_property": ["Our DFT code, r²SCAN+U+rVV10 single point with Bader charges (60 atoms, 30 k-points, spin-polarised): 10 min on 16 vCPUs (Intel Xeon)."]}}